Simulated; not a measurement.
{"formula": "V2O5", "space_group": "Cc", "property": "electric field gradients and quadrupole couplings", "method": {"name": "r²SCAN", "program": "dft", "known_error": "In our tests on 74 crystals, 83 quadrupole couplings of various elements lay typically 10% from the measured ones, and within 25% four times in five, though small ones can be far off."}, "notes": ["The gradients are for atoms at rest. Vzz is the tensor's principal value of largest size. A coupling is the size of eQVzz/h, for the isotope's tabulated quadrupole moment Q (Stone, IAEA, INDC(NDS)-0833, 2021). A site's number counts its element's sites in the structure's order.", "The remaining notes are on the crystal's structure and ground state.", "The gap in r²SCAN is typically 20 to 30% too narrow, by our tests."], "caution": "Some of these results are doubtful; see the notes after them.", "structure": {"cell": {"a": 7.603, "b": 7.31, "c": 7.568, "beta": 116.41}, "sites": [["V", "4a", 0, 0.1266, 0], ["V", "4a", 0.2024, 0.2708, 0.7061], ["O", "4a", 0.1191, 0.2632, 0.9038], ["O", "4a", 0.1623, -0.0197, 0.1732], ["O", "4a", 0.3306, 0.5039, 0.3222], ["O", "4a", 0.3906, 0.245, 0.6119], ["O", "4a", 0.5167, 0.1575, 0.0203]], "relaxed_in": "r²SCAN", "starting_structure": "a calculated one from the Open Quantum Materials Database"}, "values": {"sites": {"V1": {"Vzz_1e21_V_per_m2": -1.87, "asymmetry": 0.75, "Vzz_axis": "at 82° to its shortest bond (to O)", "isotope": "51V", "quadrupole_coupling_size_MHz": 2.35, "highest_NQR_line_MHz": 0.475}, "V2": {"Vzz_1e21_V_per_m2": -1.49, "asymmetry": 0.8, "Vzz_axis": "at 86° to its shortest bond (to O)", "isotope": "51V", "quadrupole_coupling_size_MHz": 1.87, "highest_NQR_line_MHz": 0.374}, "O1": {"Vzz_1e21_V_per_m2": 4.26, "asymmetry": 0.32, "isotope": "17O", "quadrupole_coupling_size_MHz": 2.64, "highest_NQR_line_MHz": 0.775}, "O2": {"Vzz_1e21_V_per_m2": 3.8, "asymmetry": 0.2, "isotope": "17O", "quadrupole_coupling_size_MHz": 2.35, "highest_NQR_line_MHz": 0.701}, "O3": {"Vzz_1e21_V_per_m2": 3.96, "asymmetry": 0.12, "isotope": "17O", "quadrupole_coupling_size_MHz": 2.45, "highest_NQR_line_MHz": 0.734}, "O4": {"Vzz_1e21_V_per_m2": 4.11, "asymmetry": 0.41, "isotope": "17O", "quadrupole_coupling_size_MHz": 2.54, "highest_NQR_line_MHz": 0.739}, "O5": {"Vzz_1e21_V_per_m2": 0.88, "asymmetry": 0.66, "isotope": "17O", "quadrupole_coupling_size_MHz": 0.547, "highest_NQR_line_MHz": 0.153}}}, "ground_state": {"method": "r²SCAN", "program": "dft", "energy_above_hull_meV_per_atom": 15, "magnetic_order": "none"}, "notes_on_the_results": {"notes": ["By Löwdin's projections, V1's d orbitals hold 3.23 electrons, and dxy + dx²−y² − (dxz + dyz)/2 − dz² is −0.05, with z along the axis of Vzz; V2's d orbitals hold 3.18 electrons, and dxy + dx²−y² − (dxz + dyz)/2 − dz² is +0.14, with z along the axis of Vzz. These counts move charge from anions to cations, so they compare only between sites with like neighbours, and to about 0.03 electron. A positive imbalance makes Vzz more positive, but uneven p orbitals, which aren't counted, often outweigh it.", "Where the asymmetry is near 1, Vzz's sign and axis say little.", "The remaining notes are on the crystal's structure and ground state.", "The crystal lies 15 meV per atom above another structure of this formula, one from our own calculations in space group P4/n."]}, "run_times": {"this_property": ["r²SCAN single point with electric field gradients (14 atoms, 243 k-points): 9 s on 16 vCPUs (AMD EPYC).", "r²SCAN single point (14 atoms, 243 k-points): 11 s on 16 vCPUs (AMD EPYC).", "Together these used 5.3 vCPU-minutes."]}}